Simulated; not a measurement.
{"formula": "Pb2CdO2IBr", "space_group": "Cm", "property": "refractive index and optical absorption", "method": {"name": "r²SCAN+rVV10 by independent particles, moved to HSE06's gap, without excitons, local fields, phonons or spin–orbit coupling", "program": "dft", "known_error": "In our tests on 54 crystals with direct gaps over 1.2 eV, it missed the refractive index measured below the gap by 3% on average, while Abbe numbers were about a quarter too high, and absorption near the edge was often only half the measured."}, "notes": ["Local fields would lower the index and the absorption most for light polarised perpendicular to its layers. In our tests on four layered semiconductors, that index less the one within the layers was 0.2 to 0.6 too high, so a large birefringence may be half the real one, and a small one many times too small or of the wrong sign. If p, d or f levels of Pb and I form a band edge, spin–orbit coupling mixes them, which can brighten a weak or forbidden transition, though not one that parity forbids, and can shrink the spread between polarisations.", "The onsets share the error of HSE06's gap. In our tests on ten halides of Tl or Pb, HSE06 without spin–orbit coupling missed the measured gap by 0.3 eV on average, either way.", "In our tests on five halides of Tl or Pb, HSE06's gap with the coupling was 0.4 to 1.0 eV narrower than the measured one.", "Coordinates of k are in the reciprocal axes of the conventional cell.", "The remaining notes are on the crystal's structure and ground state.", "The gap of an oxide of Zn, Cd, In or tetravalent Sn in r²SCAN+rVV10 is often half the real one.", "With spin–orbit coupling a gap in r²SCAN+rVV10 is usually too narrow, so it needn't be nearer the real one than the gap without."], "caution": "Some of these results are doubtful; see the notes after them.", "values": {"refractive_index_at_long_wavelengths": 2.31, "electronic_permittivity": 5.35, "refractive_index_at_589_nm": 2.43, "refractive_index_at_589_nm_by_polarisation": {"at 49° from c": 2.36, "along b": 2.45, "at 16° from a": 2.49}, "birefringence_at_long_wavelengths": 0.108, "birefringence_at_589_nm": 0.134, "abbe_number": 14, "onset_of_direct_absorption_at_1_per_μm_eV": 3.25, "onset_above_band_gap_eV": 0.27, "onset_of_direct_absorption_at_10_per_μm_eV": 3.94, "direct_absorption_at_589_nm_per_μm": 0, "efficiency_of_an_ideal_solar_cell_0.5_μm_thick_by_direct_absorption_percent": 2.1}, "structure": {"cell": {"a": 12.45, "b": 3.955, "c": 8.195, "beta": 122.82}, "sites": [["Pb", "2a", 0, 0, 0], ["Pb", "2a", 0.3805, 0, 0.561], ["Cd", "2a", 0.1874, 0, 0.7695], ["O", "2a", -0.0027, 0, 0.716], ["O", "2a", 0.3822, 0, 0.8409], ["I", "2a", 0.765, 0, 0.1035], ["Br", "2a", 0.6232, 0, 0.4781]], "relaxed_in": "r²SCAN+rVV10", "starting_structure": "a calculated one from the Open Quantum Materials Database"}, "ground_state": {"method": "r²SCAN+rVV10", "program": "dft", "energy_above_hull_meV_per_atom": 5, "magnetic_order": "none"}, "notes_on_the_results": {"notes": ["Every transition is moved up by 0.51 eV, which makes the least direct gap 3.20 eV, as in HSE06. The band gap in HSE06 is 2.98 eV, and without phonons nothing is absorbed between the two.", "The transition across r²SCAN+rVV10's least direct gap, at a point near k = (1.06, 0, −0.27), is weak: its Kane energy 2|p|²/m is 0.64 eV, as a mean over polarisations. The first transition at that point whose mean Kane energy is 1 eV or more lies 0.79 eV higher.", "Some polarisation reaches 1 per μm at 3.20 eV, and at 3.55 eV all of them do, a spread of 0.36 eV. The first polarisation lies perpendicular to the bc plane and the last at 3° from c, 84° apart.", "Up to 10 eV, the mean ε₂, smoothed by 0.1 eV, has peaks of 7.9 at 4.9 eV and 7.0 at 7.4 eV.", "Sunlight (AM1.5G) offers 2.0 mA/cm² above the band gap of 2.98 eV, of which a film 500 nm thick on a mirror, with no reflection at its front, absorbs 0.9 by direct transitions. With only the radiative loss of a perfect absorber with that gap, a film's efficiency would be 2.1%.", "Spin–orbit coupling, which is left out, narrows the least direct gap by 0.33 eV, and may move the onsets by as much. A solar cell's efficiency could be far from this one."]}, "run_times": {"this_property": ["HSE06 single point with band energies (7 atoms, 72 k-points, bands at 4 k-points): 42 s on 16 vCPUs (Intel Xeon).", "r²SCAN+rVV10 single point with independent-particle optics (7 atoms, 108 k-points, 74 bands, k·p interpolation between the k-points): 55 s on 4 vCPUs (Intel Xeon).", "r²SCAN+rVV10 single point with independent-particle optics (7 atoms, 108 k-points, 1 k-point for the optics, 15 empty bands): 42 s on 4 vCPUs (Intel Xeon).", "Together these used 18 vCPU-minutes."]}}